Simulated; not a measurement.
{"formula": "Ca4Nb2O9", "space_group": "P2_1/c", "property": "vacancy", "of": {"defect": "O vacancy", "site": ["O", "4e", 0.0474, 0.7005, 0.7502], "charge": 0}, "method": {"name": "r²SCAN supercell, relaxed in a fixed cell", "program": "dft", "known_error": "In 25 pure metals the vacancy's energy was 0.3 eV from the measured one on average and up to 1.1 eV off, and O's in twelve oxides 0.8 eV and up to 1.9; no alloy or metallic compound was checked, and of magnetic compounds only two oxides, whose O vacancies were 0.3 and 0.9 eV too high."}, "notes": ["It is in a supercell of 120 atoms that repeats every 11.0 Å.", "In the compound the chemical potential of O is at most its element's, and wherever it is lower, the vacancy costs less by as much.", "Only the neutral defect was calculated, though in a crystal with a gap a charged one may cost less.", "An element's sites are numbered in the order in which the structure lists them.", "The remaining notes are on the crystal's structure and ground state.", "In a wide-gap oxide of Ti, V, Nb, Ta, Mo or W, the gap in r²SCAN is typically 0 to 15% below the measured edge of absorption, by our tests."], "values": {"formation_energy_with_its_atom_put_in_its_element_eV": 6.48, "the_same_with_no_atom_moved_eV": 6.74, "element_as": "O₂ molecules", "change_of_net_moment_muB": 0.0}, "structure": {"cell": {"a": 9.82, "b": 5.522, "c": 17.049, "beta": 123.98}, "sites": [["Ca", "2a", 0, 0, 0], ["Ca", "2d", 0.5, 0, 0.5], ["Ca", "4e", 0.0449, 0.0204, 0.3917], ["Ca", "4e", 0.2865, 0.5022, 0.7705], ["Ca", "4e", 0.3776, 0.0165, 0.0738], ["Nb", "4e", 0.1768, 0.5103, 0.3371], ["Nb", "4e", 0.3301, 0.5082, 0.1621], ["O", "4e", 0.0474, 0.7005, 0.7502], ["O", "4e", 0.1244, 0.616, 0.4246], ["O", "4e", 0.1714, 0.1699, 0.5515], ["O", "4e", 0.1995, 0.7019, 0.6291], ["O", "4e", 0.2232, 0.0926, 0.7342], ["O", "4e", 0.2636, 0.2096, 0.4026], ["O", "4e", 0.3798, 0.6778, 0.3989], ["O", "4e", 0.4435, 0.6183, 0.1066], ["O", "4e", 0.479, 0.2133, 0.2175]], "relaxed_in": "r²SCAN", "starting_structure": "a calculated one from the Materials Project"}, "ground_state": {"method": "r²SCAN", "program": "dft", "energy_above_hull_meV_per_atom": 0, "magnetic_order": "none"}, "notes_on_the_results": {"notes": ["Of the sites that DFT relaxed, the cheapest is O1.", "Relaxing moves the nearest atoms: 2 Nb by 0.10 Å outwards on average; 1 Ca by 0.10 Å outwards.", "The crystal's gap in r²SCAN is 3.90 eV, and the vacancy leaves 2.0 electrons in it, about 3.2 eV above the valence band.", "A learned potential (PET-OMat) gave DFT its first guesses, and found no other low minimum by pushing the atoms around this vacancy. Also relaxed: O6, 0.04 eV higher (its largest move is O's 0.50 Å, its shortest new contact is Ca–O at 2.76 Å and its highest filled level lies about 3.1 eV above the valence band); O7, 0.05 eV higher (its largest move is O's 0.28 Å and its highest filled level lies about 3.1 eV above the valence band); O9, 0.10 eV higher (its largest move is O's 0.19 Å and its highest filled level lies about 3.4 eV above the valence band); O2, 0.10 eV higher; O4, 0.10 eV higher; O5, 0.11 eV higher; O8, 0.13 eV higher; O3, 0.20 eV higher."]}, "run_times": {"this_property": ["The learned potential PET-OMat, relaxations of a supercell with a vacancy (119 atoms, 9 defect positions): 4.5 min on 16 vCPUs (AMD EPYC).", "r²SCAN relaxation in a fixed cell, 13 runs (6 k-points): from 57 s (120 atoms, 5 steps) to 5.3 min (119 atoms, spin-polarised, 9 steps) on 16 vCPUs (AMD EPYC), summing to 33 min.", "r²SCAN single point, 40 runs (119 atoms): from 39 s (6 k-points) to 8.6 min (16 k-points, spin-polarised) on 16 vCPUs, summing to 1.9 h.", "r²SCAN single point, 2 runs (60 atoms): 73 s (12 k-points) and 3.9 min (32 k-points) on 4 vCPUs.", "Together these used 41 vCPU-hours.", "Its runs, timed or not, include those on the perfect crystal, but not any shared ones behind its element's energy."]}}